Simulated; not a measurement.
{"step": "Ta(NH2)Cl4* → Ta(NH)Cl4* + H*", "face": "ε-TaN(10-11)", "about": "Part of a network of reactions for the thermal atomic layer deposition of TaN on itself. The slab was cut from the crystal at rev-vdW-DF2's lattice (a = 5.210, c = 2.913 Å), and is 9.2 Å thick, with its lowest 58% of atoms held and N outermost. In rev-vdW-DF2 it had the lowest surface energy of 12 endings with the film's own formula, of 4 low-index faces that aren't polar, each in its smallest cell. In rev-vdW-DF2's tests of this slab with Cl, CO and an adatom, a finer k-mesh than the energies' moved an energy of adsorption by up to 0.02 eV (0.7%), a wider cell (where the site was the same) by 0.006 eV (0.3%), and more held layers by 0.03 eV (1.1%), where the percentages are of those energies' mean size. Vibrations are taken on a rigid slab, so by the reduced mass the stretch of a bond to one of its N, other than H's, can be a quarter or more too low. The film is taken to be this form of the crystal, though it may grow in another, or be amorphous.", "method": "Plane-wave PAW DFT in our DFT code. rev-vdW-DF2 made the structures and vibrations, from starts that learned potentials proposed, and r²SCAN+rVV10, optB88-vdW and RPBE are single points on those structures. optB88-vdW is close kin to rev-vdW-DF2, so their agreement shows little, and RPBE has no dispersion, so it binds large fragments too weakly. A star marks what is adsorbed. Each fragment is alone in its cell on a clean face, where a film that grows is crowded and rough. Energies are electronic, with no zero-point energy unless they say so. The slab is Ta48N48, with its lowest 56 atoms held, in a cell of 1.12 nm² by 27.5 Å, with a dipole correction. Its k-mesh is 2×2 shifted for structures and 3×3 shifted for energies, which are extrapolated from a Gaussian smearing of 0.2 eV. Each energy had a search for lower electronic states. rev-vdW-DF2's also tested for a magnet, and the other methods have spin only where it found one. Wavenumbers are with the slab held still, so by the reduced mass the stretch of a bond to one of its atoms is too low, by up to about half where that atom is much the lighter. Reactants and products are each at their lowest found, and apart, from runs that aren't among those timed here. Atoms count as bonded within 1.22 times the sum of their covalent radii plus 0.1 Å, and hollows of different stacking aren't told apart.", "search": "The learned potential PET-MAD began 18 scans and 40 guesses with the bonds half made, and refined the lowest, which it also tried at 24 other places. Another learned potential climbed from 32 copies of the lowest tops. A second search began from a low pose of Ta(NH2)Cl4* that DFT had relaxed. DFT tried 2 of the lowest paths, and a lower one may exist. Moves between sites and conformers are taken to be faster than the step. One calculator jumped between all these structures, which is the likely cause of any warning on its trajectory's energy.", "known_errors": ["Against 15 barriers of small molecules on Ru, Rh, Ir and NiAl, derived from measurements (three are those of functionals that match molecular beams, one of them RPBE), the mean absolute error was 0.41 eV (46% of the mean size) in rev-vdW-DF2, 0.50 (55%) in r²SCAN+rVV10, 0.35 (39%) in optB88-vdW and 0.16 (18%) in RPBE. On average rev-vdW-DF2 put the 7 from the gas 0.56 eV (77%) too low, the 5 splittings on the surface 0.29 eV (31%) too low and the 3 recombinations 0.28 eV (22%) too high. In rev-vdW-DF2, 29 differences between them of over 0.2 eV (0.87 on average) were 58% off, and 86% had the right sign. So rev-vdW-DF2 missed our pass mark (0.2 eV and 25%, with differences under 50% off and 85% right in sign). RPBE met it. Trends between faces are barely tested. No measured case had a halogen, a precursor or a large ligand, or was on Mo or a silicide.", "In all 26 whole reactions that were checked against tabulated enthalpies (of metal halides, carbonyls and RuO₄), all four methods put the way from the gaseous precursor to the film too far uphill, by a mean 1.6 to 1.9 eV a molecule (47% to 57% of the mean size). Their spread doesn't show this error, and how it's shared among the steps is unknown.", "A random 162 steps were searched again on PET-MAD alone, about three times as hard and from another seed. In rev-vdW-DF2 its top was over 0.1 eV lower (about 14% of a typical barrier) in 24, and that much higher in 11. Only 10 of the lower ones were converged saddles that lead to the products, and those were at most 0.5 eV lower.", "As a test of the program alone, VASP made r²SCAN+rVV10 single points on the same structures for 1099 steps of smaller fragments without spin. Its barriers differed from our DFT code's by a mean 0.004 eV (0.6% of their mean size), and by at most 0.03."], "outcome": "The top is a saddle that was converged on DFT's forces, with a negative curvature along its mode. DFT relaxations from its two sides gave the structures before and after it. Those could stop at 0.05 eV/Å, so either may be a shelf and no true minimum.", "reaction_energy_eV": {"rev-vdW-DF2": -1.05, "r²SCAN+rVV10": -1.12, "optB88-vdW": -1.17, "RPBE": -1.15, "range": "0.12 eV, 11% of their mean size (0.12 eV without RPBE)", "signs": "agree"}, "in_rev-vdW-DF2": {"apart": {"Ta(NH2)Cl4*": "Ta to 2 N and 3 Ta; Cl to 1 Ta (×3); N to 2 Ta", "Ta(NH)Cl4*": "Ta to 1 N and 2 Ta; Cl to 1 Ta (×3); N to 2 Ta", "H*": "H to 2 Ta"}, "along_the_path": {"before": {"eV_against_the_top_on_the_structures_mesh": -0.82, "parting_N6–H8_Å": 1.04, "bonded": "Ta to 1 N and 2 Ta; Cl to 1 Ta; Cl to 2 Ta; N to 2 Ta"}, "top": {"eV_against_the_top_on_the_structures_mesh": 0.0, "parting_N6–H8_Å": 1.42, "bonded": "Ta to 1 N and 2 Ta; Cl to 1 Ta; Cl to 2 Ta; N to 2 Ta; H to 1 N and 1 Ta"}, "after": {"eV_against_the_top_on_the_structures_mesh": -0.91, "parting_N6–H8_Å": 2.58, "bonded": "Ta to 1 N and 2 Ta; Cl to 1 Ta (×3); N to 2 Ta; H to 1 N"}}, "at_the_top": {"bonds_to_the_slab_Å": {"Ta1–N(s)": [1.98], "Ta1–Ta(s)": [2.98, 3.02], "Cl2–Ta(s)": [2.53], "Cl5–Ta(s)": [2.52, 2.78], "N6–Ta(s)": [2.2, 2.23], "H8–N(s)": [1.29], "H8–Ta(s)": [2.06]}, "own_bonds_Å": {"Ta1–Cl2": 2.5, "Ta1–Cl3": 2.36, "Ta1–Cl4": 2.34, "Ta1–Cl5": 2.73, "Ta1–N6": 2.23, "N6–H7": 1.03}, "bader_charge_e": -0.86, "bader_charges_e": {"Ta1": 2.13, "Cl2": -0.58, "Cl3": -0.58, "Cl4": -0.57, "Cl5": -0.64, "N6": -1.42, "H7": 0.37, "H8": 0.43}, "work_function_eV": {"clean": 4.28, "with_it": 4.98}, "d_band_centre_of_the_bonded_atoms_when_clean_eV": 0.9, "largest_move_of_a_slab_atom_Å": 0.14, "wavenumbers_cm-1": "1414i 30 61 70 80 100 114 120 135 157 179 201 246 283 328 344 417 474 546 734 884 1003 1433 3315", "structure_Å": "Ta1 0.00 0.00 1.79; Cl2 -2.49 0.10 2.01; Cl3 1.27 -1.65 2.89; Cl4 0.02 1.71 3.39; Cl5 2.51 0.98 1.35; N6 -0.80 -1.71 0.61; H7 -1.28 -2.33 1.29; H8 0.51 -2.11 0.23; Ta(s) 1.30 -0.18 -0.88; Ta(s) -2.01 -0.17 -0.46; N(s) -0.24 0.89 0.04; Ta(s) 3.44 2.40 -0.51; Ta(s) -0.70 -2.87 -1.26; N(s) 1.37 -2.24 -0.73"}}, "doubts": ["Some of these results are doubtful; see the notes after them."], "notes_on_the_results": {"doubts": ["Ta(NH2)Cl4* is 0.27 eV higher in rev-vdW-DF2 in the lowest pose found with no bond past the usual limit.", "Ta(NH)Cl4* is 0.61 eV higher in rev-vdW-DF2 in the lowest pose found with no bond past the usual limit."]}, "run_times": ["a search for a fragment's poses with the learned potential PET-MAD (104 atoms): 694 s on 16 vCPUs (AMD EPYC).", "a search for a step's saddles with the learned potential PET-MAD, 2 runs (104 atoms): 937 to 2,101 s each on 16 vCPUs (AMD EPYC).", "rev-vdW-DF2 search for a saddle and its ends in our DFT code, with the learned potential PET-MAD choosing the steps, 4 runs (104 atoms): 1,182 to 1,940 s each on 16 vCPUs (AMD EPYC, Intel Xeon).", "rev-vdW-DF2 relaxation of a slab in our DFT code (96 atoms): 72 s on 16 vCPUs (AMD EPYC).", "rev-vdW-DF2 single point on a slab in our DFT code, with a search for lower electronic states, 3 runs (96 to 104 atoms): 88 to 1,925 s each on 16 vCPUs (AMD EPYC, Intel Xeon).", "r²SCAN+rVV10 single point on a slab in our DFT code, with a search for lower electronic states, 2 runs (96 to 104 atoms): 280 to 435 s each on 16 vCPUs (AMD EPYC, Intel Xeon).", "optB88-vdW single point on a slab in our DFT code, with a search for lower electronic states, 2 runs (96 to 104 atoms): 127 to 180 s each on 16 vCPUs (Intel Xeon).", "RPBE single point on a slab in our DFT code, with a search for lower electronic states, 2 runs (96 to 104 atoms): 86 to 103 s each on 16 vCPUs (Intel Xeon).", "searches for saddles and their ends with a learned potential, and not DFT (104 atoms): 30 s on one shared H100.", "rev-vdW-DF2 force constants of an adsorbate by finite differences in our DFT code, 2 runs (104 atoms): 663 to 868 s each on 16 vCPUs (AMD EPYC, Intel Xeon)."]}